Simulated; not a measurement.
{"formula": "Li6Te2S", "space_group": "I4/mmm", "property": "effective masses", "method": {"name": "r²SCAN without spin–orbit coupling or phonons, as the bare bands' conductivity masses, averaged over each edge's carriers at 300 K", "program": "The DFT code and BoltzTraP2 26.3.1", "known_error": "In our tests against HSE06 with spin–orbit coupling, r²SCAN's mean masses were 8% off for the electrons of 12 semiconductors and 13% off for the holes of nine, which were mostly too light."}, "notes": ["A carrier's mass is the harmonic mean over directions.", "The distance to the next band is the least at one k-point, among the states within 0.1 eV of the edge.", "Spin–orbit coupling on its heavy atoms can change the masses markedly.", "Spin–orbit coupling splits a degenerate valence top, and can make the holes' density-of-states mass lighter.", "Coordinates of k are in the reciprocal axes of the conventional cell.", "The remaining notes are on the crystal's structure and ground state.", "The gap in r²SCAN is typically 20 to 30% too narrow, by our tests.", "With spin–orbit coupling a gap in r²SCAN is usually too narrow, so it needn't be nearer the real one than the gap without."], "structure": {"cell": {"a": 4.395, "c": 18.944}, "sites": [["Li", "4d", 0, 0.5, 0.25], ["Li", "8g", 0, 0.5, 0.0736], ["Te", "4e", 0, 0, 0.3384], ["S", "2a", 0, 0, 0]], "relaxed_in": "r²SCAN", "starting_structure": "a calculated one from the Alexandria database"}, "values": {"electron_mass_mₑ": 0.4, "electron_masses_by_direction_mₑ": {"in the ab plane": 0.4, "along c": 0.39}, "electron_density_of_states_mass_mₑ": 0.72, "effective_density_of_conduction_states_at_300_K_per_cm3": 1.5e+19, "conduction_bottom_at": "zone-boundary point k = (0.5, 0.5, 0)", "distance_to_the_next_conduction_band_eV": 0.62, "hole_mass_mₑ": 0.73, "hole_masses_by_direction_mₑ": {"in the ab plane": 0.6, "along c": 1.3}, "hole_density_of_states_mass_mₑ": 2.5, "effective_density_of_valence_states_at_300_K_per_cm3": 1e+20, "valence_top_at": "Γ", "distance_to_the_next_valence_band_eV": 0.0}, "ground_state": {"method": "r²SCAN", "program": "dft", "energy_above_hull_meV_per_atom": 39, "magnetic_order": "none"}, "notes_on_the_results": {"notes": ["Two bands meet at the valence top, to within 5 meV."]}, "run_times": {"this_property": ["r²SCAN single point with band energies, 2 runs (9 atoms, 64 k-points): 8 s (bands at 1 k-point) and 10 s (bands at 48 k-points) on 4 vCPUs (Intel Xeon).", "r²SCAN single point with band energies, 5 runs (9 atoms, 64 k-points): from 7 s (bands at 320 k-points) to 10 s (bands at 249 k-points) on 16 vCPUs, summing to 43 s.", "BoltzTraP2, band interpolation and Boltzmann transport (9 atoms, 5 bands, 710 irreducible k-points): 21 s on 4 vCPUs (AMD EPYC).", "Together these used 14 vCPU-minutes."]}}